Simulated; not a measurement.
{"formula": "LaCrSb3", "space_group": "Pbcm", "property": "magnetic ground state among collinear orders", "method": {"name": "r²SCAN+rVV10", "program": "dft", "known_error": "On metals of V to Ni other than oxides and halides in our tests, it told rightly whether a magnet has a net moment or is an antiferromagnet in 82 of 96, made strong magnets' net moments 14% too large on average, and gave moments to 13 of 22 that have no magnetic order. Its competing phases and elements may have used one too. Put on one zero, their energies agreed within 0.13 meV per atom in nine of ten, but about one magnetic run in fifty ended in another state."}, "notes": ["The moments are spins alone, and a site's is that within a sphere whose radius is about 0.4 of its atom's shortest bond.", "A label such as Sb2 counts that element's sites, in the structure's order.", "The values with spin–orbit coupling rest on a further run, with no atom moved and the spins started along c. All the others leave it out.", "r²SCAN puts the magnetic metals Cr, Fe and Co too low in energy beside many of their compounds, so one that has been made can seem unstable, most of all where that element is among its competing phases.", "r²SCAN+rVV10 can give a metal moments that are too large, or that the real one lacks, and can choose the wrong order."], "caution": "Some of these results are doubtful; see the notes after them.", "structure": {"cell": {"a": 13.405, "b": 6.248, "c": 6.183}, "sites": [["La", "4d", 0.1904, 0.004, 0.25], ["Cr", "4c", 0.5901, 0.25, 0], ["Sb", "4c", 0.9987, 0.25, 0], ["Sb", "4d", 0.2814, 0.5006, 0.25], ["Sb", "4d", 0.4356, 0.1083, 0.25]], "relaxed_in": "r²SCAN+rVV10", "starting_structure": "a calculated one from the Materials Project"}, "values": {"magnetic_order": "antiferromagnetic", "kind_of_order_is_decided_in_this_method": true, "net_moment_μB_per_formula_unit": 0.0, "site_moments_μB": {"Cr": [3.17, -3.17], "Sb2": [0.11, -0.11, 0.0], "Sb3": [0.19, -0.19, 0.0]}, "with_spin_orbit": {"sizes_of_spin_moments_μB": {"Cr": 3.18, "Sb": {"from": 0.0, "to": 0.18}}}, "without_it_on_the_same_k_points": {"sizes_of_spin_moments_μB": {"Cr": 3.17, "Sb": {"from": 0.0, "to": 0.18}}}, "list_of_orders": [{"order": "spins opposed in half of the Cr–Cr pairs at 3.10 Å, none at 3.93 Å and none at 11.45 Å", "energy_meV_per_magnetic_atom": -26}, {"order": "the ground state's order (spins opposed in half of the Cr–Cr pairs at 3.10 Å, none at 3.93 Å and all at 11.45 Å)", "energy_meV_per_magnetic_atom": -26}, {"order": "spins opposed in none of the Cr–Cr pairs at 3.10 Å, none at 3.93 Å and all at 11.45 Å", "energy_meV_per_magnetic_atom": -1.6}, {"order": "parallel spins", "energy_meV_per_magnetic_atom": 0}, {"order": "spins opposed in all of the Cr–Cr pairs at 3.10 Å, none at 3.93 Å and none at 11.45 Å", "energy_meV_per_magnetic_atom": 30}]}, "measured": ["The measured magnetic order is ferromagnetic, canted, with 36° between neighbouring spins, at 10 K, by neutron diffraction, on a single crystal (Granado et al., arXiv:cond-mat/0207652, 2002).", "The measured net moment is about 1.61 μB per formula unit, in 5 T along the easy axis, at 2 K, by SQUID magnetometry, on a single crystal (Lin et al., arXiv:1311.1186, 2013).", "A real order can be non-collinear, or repeat over a longer distance than any of the few arrangements that are calculated.", "A measured moment includes the orbital part, which a calculation without spin–orbit coupling leaves out.", "Measured: saturation moment per atom 0.32 μB (orthorhombic Pbcm, single crystal, 2 K, magnetometry).", "Measured: saturation moment per atom 0.324 μB (single crystal, SQUID magnetization)."], "ground_state": {"method": "r²SCAN+rVV10", "program": "dft", "energy_above_hull_meV_per_atom": 25}, "notes_on_the_results": {"notes": ["By their coarse meshes of k-points, the list's energies can be several meV off.", "Spins are opposed in half of the Cr–Cr pairs at 3.09 Å and in none at 3.95 Å.", "This is the lowest state found from 16 collinear starts. The list's distances and energies, per Cr, are from rougher runs with fewer k-points, on the structure relaxed from parallel spins. With the two compared states relaxed and with the full k-points, this state lies 37 meV per Cr below parallel spins. The order that is lowest in the list ends 0.7 meV per Cr above this one. The list leaves out further states, from +29 up.", "In its magnetic order, a distortion shifts atoms by up to 0.08 Å, which is averaged out in the structure that is given."]}}